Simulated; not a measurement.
{"formula": "NbO(PO4)", "space_group": "P4/n", "property": "elastic stiffness", "method": {"name": "r²SCAN, from the stresses under strains of about 1% with the atoms relaxed, at 0 K", "program": "dft", "known_error": "In our tests of r²SCAN on semiconductors and insulators without moments, the bulk modulus was typically 6% from the measured one (167 crystals), and the shear modulus 4%, mostly too high (57)."}, "notes": ["The constants are the independent ones, in Voigt's notation, with x along a and y in the plane of a and b.", "The first three moduli are a polycrystal's, as Hill's means of Reuss's and Voigt's bounds, and they give the sound speeds and the Debye temperature. The hydrostatic bulk modulus is a single crystal's, in the limit of zero pressure. The minimum conductivity is Cahill's estimate of what vibrations alone would carry in the same solid fully disordered, at high temperature, and isn't the crystal's.", "An elastically stable crystal can still have unstable vibrations.", "The remaining notes are on the crystal's structure and ground state.", "In a wide-gap oxide of Ti, V, Nb, Ta, Mo or W, the gap in r²SCAN is typically 0 to 15% below the measured edge of absorption, by our tests."], "values": {"bulk_modulus_GPa": 60.5, "shear_modulus_GPa": 59.3, "young_modulus_GPa": 134, "poisson_ratio": 0.13, "elastically_stable": true, "elastic_constants_GPa": {"C11": 212, "C12": -36.2, "C13": 23.8, "C33": 105, "C44": 42.7, "C66": 63.2, "C16": 1.7}, "density_g_per_cm3": 4.0, "hydrostatic_bulk_modulus_GPa": 59.6, "bulk_modulus_bounds_GPa": [59.6, 61.4], "shear_modulus_bounds_GPa": [54.3, 64.3], "universal_anisotropy_index": 0.95, "bulk_over_shear_modulus": 1.02, "young_moduli_along_x_y_z_GPa": [199, 199, 98.3], "linear_compressibilities_along_x_y_z_per_TPa": [4.67, 4.67, 7.43], "longitudinal_sound_speed_km_per_s": 5.9, "transverse_sound_speed_km_per_s": 3.85, "mean_sound_speed_km_per_s": 4.22, "debye_temperature_K": 547, "minimum_lattice_thermal_conductivity_W_per_m_K": 1.4}, "structure": {"origin_choice": 2, "cell": {"a": 6.419, "c": 4.103}, "sites": [["Nb", "2c", 0.25, 0.25, 0.2813], ["P", "2a", 0.25, 0.75, 0], ["O", "2c", 0.25, 0.25, 0.7097], ["O", "8g", 0.0561, 0.73, 0.786]], "relaxed_in": "r²SCAN", "starting_structure": "a measured one from the Crystallography Open Database"}, "ground_state": {"method": "r²SCAN", "program": "dft", "energy_above_hull_meV_per_atom": 0, "magnetic_order": "none"}, "run_times": {"this_property": ["r²SCAN relaxation in a fixed cell for the elastic constants, 5 runs (14 atoms, 128 k-points): from 6 s (1 step) to 42 s (7 steps) on 16 vCPUs, summing to 2.3 min."]}}